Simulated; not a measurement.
{"formula": "Y2AgTe", "space_group": "Cmcm", "property": "Bader charges", "method": {"name": "r²SCAN+rVV10, with Bader's analysis of the density", "program": "our DFT code", "known_error": "In our tests on over 100 crystals, our DFT code's and VASP's mean charges of an element differed by 0.01 e in the median, and by about 0.3 e at most, in perchlorates, where our DFT code's match a calculation with all the electrons."}, "notes": ["A Bader charge is not an oxidation state: in a salt it's usually smaller, and in an alloy it also counts how the atoms share the space.", "Our own script averages the atoms' charges, and gives any maximum of the density on a bond between two like atoms of a non-metal or metalloid to those atoms.", "Electrons between the atoms, as in an electride, count as an atom's unless the density has a maximum there.", "The values leave out spin–orbit coupling."], "structure": {"cell": {"a": 4.157, "b": 23.769, "c": 4.348}, "sites": [["Y", "4c", 0, 0.0639, 0.25], ["Y", "4c", 0, 0.3289, 0.25], ["Ag", "4c", 0, 0.4591, 0.25], ["Te", "4c", 0, 0.1951, 0.25]], "relaxed_in": "r²SCAN+rVV10", "starting_structure": "a calculated one from the Alexandria database"}, "values": {"mean_charges_e": {"Y": 1.63, "Ag": -1.74, "Te": -1.53}, "mean_basin_volumes_Å3": {"Y": 17.6, "Ag": 33.1, "Te": 39.0}}, "ground_state": {"method": "r²SCAN+rVV10", "program": "our DFT code", "energy_above_hull_meV_per_atom": 21, "magnetic_order": "none"}, "run_times": {"this_property": ["Our DFT code, r²SCAN+rVV10 single point with Bader charges (8 atoms, 480 k-points): 13 s on 16 vCPUs (AMD EPYC)."]}}